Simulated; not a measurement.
{"formula": "Sr3MnTiO7", "space_group": "I4mm", "property": "effective masses", "method": {"name": "r²SCAN+U without spin–orbit coupling or phonons, as the bare bands' conductivity masses, averaged over each edge's carriers at 300 K", "program": "The DFT code and BoltzTraP2 26.3.1", "known_error": "We have no test on magnets, whose masses depend strongly on the functional and the U."}, "notes": ["A carrier's mass is the harmonic mean over directions.", "The distance to the next band is the least at one k-point, among the states within 0.1 eV of the edge.", "The moments are held in their order, which a real crystal may have lost at 300 K. Another order, even of nearly the same energy, can halve or double a heavy mass.", "Values are capped at 50 mₑ. A heavier mass is only rough, and the interpolation's noise can make it far too light.", "These masses can depend strongly on the U, and with the same U two codes differed by a quarter in one of our tests. Real carriers in such a crystal may hop as small polarons, which are left out.", "The remaining notes are on the crystal's structure and ground state.", "In our tests on oxides, the gap in r²SCAN with a U missed measured ones by 0.5 eV on average, and was about as often too wide as too narrow.", "r²SCAN+U can choose the wrong magnetic order, or give one to a crystal that really has none."], "caution": "Some of these results are doubtful; see the notes after them.", "structure": {"cell": {"a": 3.854, "c": 20.213}, "sites": [["Sr", "2a", 0, 0, 0], ["Sr", "2a", 0, 0, 0.1797], ["Sr", "2a", 0, 0, 0.3682], ["Mn", "2a", 0, 0, 0.5853], ["Ti", "2a", 0, 0, 0.7792], ["O", "2a", 0, 0, 0.4912], ["O", "2a", 0, 0, 0.6799], ["O", "2a", 0, 0, 0.8763], ["O", "4b", 0, 0.5, 0.0865], ["O", "4b", 0, 0.5, 0.2782]], "relaxed_in": "r²SCAN+U (U = 1.7 eV on Mn and 1.4 eV on Ti)", "starting_structure": "a calculated one, made by putting other elements into a structure from the Materials Project or the Crystallography Open Database and relaxing it with the learned potential PET-OMat"}, "values": {"electron_mass_mₑ": 0.43, "electron_masses_by_direction_mₑ": {"in the ab plane": 0.28, "along c": "over 50"}, "electron_density_of_states_mass_mₑ": 1.1, "effective_density_of_conduction_states_at_300_K_per_cm3": 2.9e+19, "distance_to_the_next_conduction_band_of_its_spin_eV": 1.26, "hole_mass_mₑ": 2.6, "hole_masses_by_direction_mₑ": {"in the ab plane": 3.2, "along c": 1.8}, "hole_density_of_states_mass_mₑ": 4.2, "effective_density_of_valence_states_at_300_K_per_cm3": 2.2e+20, "distance_to_the_next_valence_band_of_its_spin_eV": 0.0}, "ground_state": {"method": "r²SCAN+U", "program": "dft", "energy_above_hull_meV_per_atom": 11, "magnetic_order": "antiferromagnetic"}, "notes_on_the_results": {"notes": ["Electrons: 0.28 mₑ in the ab plane and over 40000 along c, with a harmonic mean of 0.43. Their density-of-states mass, with all bands and valleys, is 1.10 mₑ. At the edge's own wavevector, the next band of its spin lies 1.43 eV higher. Among the states within 0.1 eV of the edge, that vertical distance falls to about 1.26 eV.", "The gap of these bands, 0.92 eV, is well under HSE06's, 2.00, but HSE06 can overstate the gaps of such compounds, so either may be the nearer.", "The magnetic cell is twice as large as the crystal's primitive cell. That folds the bands, so the next band can be the same one, brought from another wavevector."]}, "run_times": {"this_property": ["r²SCAN+U single point with band energies, 7 runs (24 atoms, 128 k-points, spin-polarised): from 37 s (bands at 1 k-point) to 2.9 min (bands at 320 k-points) on 16 vCPUs (AMD EPYC), summing to 13 min.", "BoltzTraP2, band interpolation and Boltzmann transport (24 atoms, 20 bands, 743 irreducible k-points): 26 s on 4 vCPUs (AMD EPYC).", "Together these used 3.5 vCPU-hours."]}}